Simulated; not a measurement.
{"formula": "CaS", "space_group": "Fm-3m", "property": "the electronic and static permittivities, Born charges and optical vibrations at Γ", "method": {"name": "a repeat of the dielectric response, starting from the crystal as relaxed in r²SCAN", "program": "VASP 6.6.1", "run_in": "r²SCAN", "the_first_calculation_was_run_in": "r²SCAN", "as_run": ["VASP calculated the response to a field from finite fields, and the vibrations at Γ from displacements in r²SCAN, for the crystal as our DFT code relaxed it."], "by_quantity": ["birefringence: r²SCAN, of the electrons alone, at long wavelengths; in size", "refractive index: r²SCAN, of the electrons alone, at long wavelengths"], "the_first_calculation_in_general": "Perturbation theory gives the electronic permittivity and, except in most magnets, the Born charges. Where it can't take the ground state's functional, another stands in. Harmonic vibrations give the ions' part. Against measurements, r²SCAN's electronic permittivity was typically 5% off (HSE06's 2%), at worst 31% high or 66% low, and the top frequency 3%. Across 120 crystals, r²SCAN's static permittivity was typically 4% off below 20, and 21% above. Our DFT code gives the electrons' response and force constants. A repeat uses VASP. Our own scripts take slopes where runs give only forces or Berry phases, impose symmetry and sum rules, find the modes, and apply Gonze and Lee's formulas.", "caveats": ["VASP's response to a field is on a fixed k-mesh, and unlike our DFT code's has no test of its own error."]}, "notes": ["VASP calculated the response to a field from finite fields, and the vibrations at Γ from displacements in r²SCAN, for the crystal as our DFT code relaxed it.", "VASP's response to a field is on a fixed k-mesh, and unlike our DFT code's has no test of its own error. We set its finite fields up to 2.5 times as strong as those from which VASP warns of tunnelling."], "values": {"electronic_permittivity": 4.56, "static_permittivity": 10.8, "refractive_index": 2.136, "birefringence": 0, "lowest_optical_vibration_at_Γ_in_cm⁻¹": 228, "highest_vibration_at_Γ_without_the_longitudinal_shift_in_cm⁻¹": 228, "highest_vibration_at_Γ_with_the_longitudinal_shift_in_cm⁻¹": 349}, "structure": {"cell": {"a": 5.696}, "sites": [["Ca", "4a", 0, 0, 0], ["S", "4b", 0.5, 0.5, 0.5]], "relaxed_in": "r²SCAN", "starting_structure": "a measured one from the Crystallography Open Database"}, "notes_on_the_results": {"notes": ["Electronic permittivity ε∞, with the ions held: 4.56. Well below the gap and above the vibrations, the mean gives a refractive index of 2.136.", "Born charges in e, as means over directions: Ca +2.32, S −2.32.", "Static permittivity, with the ions free and the cell held: 10.8. The ions' part comes from the vibration at 228 cm⁻¹, whose kinetic energy is 56% S and 44% Ca.", "Optical vibrations at Γ, without the longitudinal shift, in cm⁻¹: 228* (×3). Those marked * are infrared-active. With the field that a long polar wave brings, the highest frequency in any direction is 349 cm⁻¹."]}, "run_times": {"this_calculation": ["VASP, r²SCAN finite-field permittivity and Born charges with their ground state (2 atoms, 6×6×6 k-mesh): 5.4 min on 16 vCPUs (Intel Xeon).", "VASP, r²SCAN forces in one displaced cell for Γ phonons, 2 runs (2 atoms, 6×6×6 k-mesh): 17 to 18 s each on 16 vCPUs (Intel Xeon).", "Together these used 96 vCPU-minutes."]}}